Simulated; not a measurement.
{"property": "core-level binding energies and their shifts (XPS)", "surface": "bare TiN(100)", "species": "What this step leaves on the surface.", "step": "Dissociative adsorption, on bare TiN(100): Ta(NtBu)(NEt₂)₃ dissociates at its bond to NEt₂", "equation": "Ta(NtBu)(NEt₂)₃ → Ta(NtBu)(NEt₂)₂* + NEt₂*", "notation": "A star marks what is bound to the surface. NtBu is tert-butylimido and NEt₂ is diethylamido.", "molecules": ["Ta(NtBu)(NEt₂)₃, (tert-butylimido)tris(diethylamido)tantalum (TBTDET)"], "structure_from": "r²SCAN+rVV10 in our DFT code relaxed it, after a search with a learned potential. Nothing here shows that the step occurs, and the product may have lower forms.", "series": ["Core levels after a step on several surfaces: Ta(NtBu)(NEt₂)₃ dissociates at its bond to NEt₂, changing the surface"], "slab": "The slab was cut from the bulk crystal, with 4 atomic layers. The lowest 2 are held at the bulk's places. Here its cell has 52 Ti, 56 N, Ta, 16 C and 39 H in all, on 1.16 nm², which makes 0.86 of the added species per nm².", "definition": "A binding energy is the energy that takes one electron out of that atom's core shell, with the other electrons relaxed and the nuclei held, as in the main line of an X-ray photoelectron spectrum (XPS). It counts from the Fermi level. For a shift from a gas, the clean face's work function is added. A shift is this line less the other, so that a positive one is a higher binding energy. Its initial-state part is the change in the depth of the shell's Kohn–Sham level without a hole, and its final-state part is the rest, which is negative where the hole is better screened. Satellites, multiplets and vibrations are left out.", "method": "Plane-wave PAW DFT in VASP 6.6.1, in r²SCAN, RPBE and PBEsol, all on that one structure, with a cutoff of 450 eV, real-space projectors, Gaussian smearing of 0.15 eV, a Γ-centred 3×3 mesh, and the Coulomb kernel cut off across the vacuum. The PAW files are Ti_sv, N_GW, Ta_pv, C and H. Each energy is the difference of two self-consistent total energies, with and without the hole (ΔSCF). The hole is spherical and has no spin, and the rest of the core is frozen. The runs have no spin. The electron goes to the Fermi level. Our own classical correction, for a charge and its mirror image with the calculated dipole, takes out the repulsion of the hole's periodic images. Charges are Bader's, from critic2, and count the hole's own. They're only a rough guide to a shift, since a hole makes its atom's basin swell, and the border between two atoms of one element moves easily. So a species' gain of Bader electrons overstates what the hole draws from the slab, most of all where its atom is bonded to the surface. A bond here is a distance within about 0.4 Å of the sum of two covalent radii.", "scale": "The calculation gives only differences, so each functional is made to match one measured line of each element, which no shift depends on: Ta 4f7/2 at 21.6 eV from the Fermi level in tantalum (as given by the X-Ray Data Booklet); N 1s at 405.52 eV in NH3 gas (as given by Jana and Herbert, 2023); C 1s at 290.84 eV in CH4 gas (as given by Wang and Chong, 2025); Ti 2p3/2 at 453.8 eV from the Fermi level in titanium (as given by the X-Ray Data Booklet).", "known_errors": "Our lab check was on faces of metals, clean and with atoms or small molecules. r²SCAN missed 19 measured shifts of the substrate's own top atoms by 0.07 eV on average, or 20% of their mean size (RPBE by 0.06 eV and PBEsol by 0.06 eV), and by 0.1 at most, and had the right sign in 15 of the 15 of 0.2 eV or more. It missed 34 binding energies by 0.20 eV on average, or 0.05% (RPBE by 0.26 eV and PBEsol by 0.27 eV), and by 0.7 at most. In a change of those from one species or surface to another it missed by 0.29 eV, or 23% of the changes' mean size. That met our own marks. It had no case like this one, with such a species on this sort of substrate, so these values' errors may be larger. A transition metal's own line in a compound is less sure: r²SCAN missed 6 measured shifts of Ti, Cr, Fe and Co between gases by 0.45 eV on average, or 18% (HSE06 by 0.30 eV). The scale of Ta and Ti is set in a metallic crystal, and carries over to other materials less well. On such scales r²SCAN's binding energies of gases were off from measurements by -0.1 to +0.1 eV for Sn, -1.2 to -0.3 eV for Ti, -1.1 to -0.3 eV for Cr, +0.3 to +0.4 eV for Fe and +0.2 to +0.9 eV for Co (at most 0.3%), and no other element was tested. A distance between such a line and another element's has that error too, and shifts between like compounds should be surer. On the molecules by which we chose the PAW files, r²SCAN's shifts differed on average from those of all-electron PySCF, whose whole core relaxes, by 0.19 eV for Ta (6%; 3 molecules; 0.07 eV in the final-state part alone), 0.04 eV for N (1%; 8 molecules; 0.02 eV in the final-state part alone), 0.05 eV for C (1%; 10 molecules; 0.03 eV in the final-state part alone) and 0.09 eV for Ti (3%; 3 molecules; 0.10 eV in the final-state part alone). In tests on Al, Cu or Ru, a line moved by 0.02 eV on average and 0.07 at most with the holes twice as far apart, at the same coverage (6 holes, in PBEsol); by 0.01 eV on average and 0.02 at most with a finer k-mesh (6 holes, in PBEsol); by 0.04 eV on average and 0.14 at most with a cutoff of 600 eV and exact projectors (6 holes, in r²SCAN). At the top of a tall species the holes' distance moved one by 0.11 eV. No thicker slab of a metal was tested. No shift of a surface species from a free molecule was checked against measurements, and such a one also has the error of the face's vacuum level. The lines are for this coverage, and include the field of the species in the other cells. In three PBEsol tests outside metals, a quarter of the coverage moved a line by 0.14 to 0.37 eV, or 14 to 27% of the species' change to the vacuum level. A line also depends on its structure: bonds 0.02 Å shorter moved one molecule's Hf 4f by 0.22 eV.", "not_calculated": "The lines of 2 further sorts of atom in or beside the species.", "substrate": {"about": "Its own lines are of a hole in a supercell of 128 atoms of the bulk crystal, at the slab's calculated lattice. The scales' crystals have lattices of their own, so even a pure metal's line can differ a little from the one that sets its scale.", "binding_energy_eV": {"Ti 2p3/2": {"r²SCAN": 454.73, "RPBE": 454.75, "PBEsol": 454.76}, "N 1s": {"r²SCAN": 397.22, "RPBE": 397.22, "PBEsol": 397.43}}, "clean_face's_work_function_eV": {"r²SCAN": 2.71, "RPBE": 2.63, "PBEsol": 2.91}, "work_function_with_the_species_in_r²SCAN_eV": 2.17}, "lines": [{"line": "Ta 4f7/2", "atom": "Ta1", "which_is": "Ta in C12H29N3Ta, bonded to 3 N, and to N of the surface", "atoms_like_it_with_itself": 1, "bond_lengths_ang": {"N": [1.88, 2.0, 2.12], "surface N": [2.01]}, "height_over_the_clean_face's_outermost_heavy_atom_ang": 2.1, "binding_energy_eV": {"r²SCAN": 24.05, "RPBE": 23.83, "PBEsol": 23.76}, "shifts": [{"from": "free Ta(NtBu)(NEt2)3's Ta bonded to 4 N", "eV": {"r²SCAN": -2.08, "RPBE": -2.02, "PBEsol": -1.78}, "initial-state_part_in_r²SCAN_eV": 0.56, "final-state_part_in_r²SCAN_eV": -2.64}], "in_r²SCAN": {"bader_charge_without_and_with_the_hole_e": [2.09, 1.63], "species'_gain_of_bader_electrons_with_the_hole": 1.17, "correction_for_the_hole's_images_already_included_eV": 0.0}}, {"line": "N 1s", "atom": "N2", "which_is": "N in C4H10N, bonded to 2 C, and to Ti of the surface", "atoms_like_it_with_itself": 1, "bond_lengths_ang": {"C": [1.45, 1.45], "surface Ti": [2.0]}, "height_over_the_clean_face's_outermost_heavy_atom_ang": 2.2, "doubt": "With a hole in every cell the work function is under 2 eV, so the species probably draws too many electrons. In one such test, putting the holes twice as far apart cut those by 30%, and the line by 0.11 eV.", "binding_energy_eV": {"r²SCAN": 397.87, "RPBE": 397.82, "PBEsol": 397.94}, "shifts": [{"from": "the substrate's own line", "eV": {"r²SCAN": 0.65, "RPBE": 0.6, "PBEsol": 0.5}, "initial-state_part_in_r²SCAN_eV": -0.31, "final-state_part_in_r²SCAN_eV": 0.96}, {"from": "free Ta(NtBu)(NEt2)3's N bonded to 2 C and Ta", "eV": {"r²SCAN": -2.24, "RPBE": -2.3, "PBEsol": -2.15}, "initial-state_part_in_r²SCAN_eV": -0.41, "final-state_part_in_r²SCAN_eV": -1.83}], "in_r²SCAN": {"bader_charge_without_and_with_the_hole_e": [-1.23, -1.18], "species'_gain_of_bader_electrons_with_the_hole": 0.6, "correction_for_the_hole's_images_already_included_eV": -0.02}}, {"line": "C 1s", "atom": "C3", "which_is": "C in C4H10N, bonded to 2 H, N and C", "atoms_like_it_with_itself": 2, "bond_lengths_ang": {"H": [1.09, 1.1], "N": [1.45], "C": [1.53]}, "height_over_the_clean_face's_outermost_heavy_atom_ang": 2.9, "doubt": "With a hole in every cell the work function is under 2 eV, so the species probably draws too many electrons. In one such test, putting the holes twice as far apart cut those by 30%, and the line by 0.11 eV.", "binding_energy_eV": {"r²SCAN": 286.38, "RPBE": 286.28, "PBEsol": 286.24}, "shifts": [{"from": "free Ta(NtBu)(NEt2)3's C bonded to 2 H, N and C (the mean of 6 such atoms, at 290.82 eV in r²SCAN, which lie from 290.63 to 291.03)", "eV": {"r²SCAN": -1.74, "RPBE": -1.82, "PBEsol": -1.7}, "initial-state_part_in_r²SCAN_eV": -0.11, "final-state_part_in_r²SCAN_eV": -1.63}], "in_r²SCAN": {"bader_charge_without_and_with_the_hole_e": [0.5, -0.7], "species'_gain_of_bader_electrons_with_the_hole": 0.57, "correction_for_the_hole's_images_already_included_eV": -0.03}}, {"line": "N 1s", "atom": "N4", "which_is": "N in C12H29N3Ta, bonded to C and Ta, and to Ti of the surface", "atoms_like_it_with_itself": 1, "bond_lengths_ang": {"C": [1.47], "Ta": [1.88], "surface Ti": [2.3]}, "height_over_the_clean_face's_outermost_heavy_atom_ang": 2.3, "doubt": "With a hole in every cell the work function is under 2 eV, so the species probably draws too many electrons. In one such test, putting the holes twice as far apart cut those by 30%, and the line by 0.11 eV.", "binding_energy_eV": {"r²SCAN": 397.47, "RPBE": 397.44, "PBEsol": 397.62}, "shifts": [{"from": "the substrate's own line", "eV": {"r²SCAN": 0.25, "RPBE": 0.22, "PBEsol": 0.19}, "initial-state_part_in_r²SCAN_eV": -0.02, "final-state_part_in_r²SCAN_eV": 0.27}, {"from": "free Ta(NtBu)(NEt2)3's N bonded to C and Ta", "eV": {"r²SCAN": -1.39, "RPBE": -1.41, "PBEsol": -1.26}, "initial-state_part_in_r²SCAN_eV": 0.69, "final-state_part_in_r²SCAN_eV": -2.08}], "in_r²SCAN": {"bader_charge_without_and_with_the_hole_e": [-1.33, -1.22], "species'_gain_of_bader_electrons_with_the_hole": 0.79, "correction_for_the_hole's_images_already_included_eV": -0.01}}, {"line": "N 1s", "atom": "N5", "which_is": "N in C12H29N3Ta, bonded to 2 C and Ta, and to Ti of the surface", "atoms_like_it_with_itself": 1, "bond_lengths_ang": {"C": [1.48, 1.49], "Ta": [2.12], "surface Ti": [2.31]}, "height_over_the_clean_face's_outermost_heavy_atom_ang": 2.3, "doubt": "With a hole in every cell the work function is under 2 eV, so the species probably draws too many electrons. In one such test, putting the holes twice as far apart cut those by 30%, and the line by 0.11 eV.", "binding_energy_eV": {"r²SCAN": 399.2, "RPBE": 399.15, "PBEsol": 399.26}, "shifts": [{"from": "the substrate's own line", "eV": {"r²SCAN": 1.98, "RPBE": 1.93, "PBEsol": 1.82}, "initial-state_part_in_r²SCAN_eV": 1.03, "final-state_part_in_r²SCAN_eV": 0.95}, {"from": "free Ta(NtBu)(NEt2)3's N bonded to 2 C and Ta", "eV": {"r²SCAN": -0.91, "RPBE": -0.97, "PBEsol": -0.83}, "initial-state_part_in_r²SCAN_eV": 0.93, "final-state_part_in_r²SCAN_eV": -1.84}], "in_r²SCAN": {"bader_charge_without_and_with_the_hole_e": [-1.29, -1.2], "species'_gain_of_bader_electrons_with_the_hole": 0.71, "correction_for_the_hole's_images_already_included_eV": -0.02}}, {"line": "N 1s", "atom": "N6", "which_is": "N in C12H29N3Ta, bonded to 2 C and Ta", "atoms_like_it_with_itself": 1, "bond_lengths_ang": {"C": [1.46, 1.47], "Ta": [2.0]}, "height_over_the_clean_face's_outermost_heavy_atom_ang": 3.4, "doubt": "With a hole in every cell the work function is under 2 eV, so the species probably draws too many electrons. In one such test, putting the holes twice as far apart cut those by 30%, and the line by 0.11 eV.", "binding_energy_eV": {"r²SCAN": 399.18, "RPBE": 399.13, "PBEsol": 399.23}, "shifts": [{"from": "the substrate's own line", "eV": {"r²SCAN": 1.96, "RPBE": 1.91, "PBEsol": 1.79}, "initial-state_part_in_r²SCAN_eV": 0.9, "final-state_part_in_r²SCAN_eV": 1.06}, {"from": "free Ta(NtBu)(NEt2)3's N bonded to 2 C and Ta", "eV": {"r²SCAN": -0.93, "RPBE": -0.99, "PBEsol": -0.86}, "initial-state_part_in_r²SCAN_eV": 0.8, "final-state_part_in_r²SCAN_eV": -1.73}], "in_r²SCAN": {"bader_charge_without_and_with_the_hole_e": [-1.27, -1.19], "species'_gain_of_bader_electrons_with_the_hole": 0.79, "correction_for_the_hole's_images_already_included_eV": -0.04}}, {"line": "C 1s", "atom": "C7", "which_is": "C in C12H29N3Ta, bonded to N and 3 C", "atoms_like_it_with_itself": 1, "bond_lengths_ang": {"N": [1.47], "C": [1.53, 1.54, 1.54]}, "height_over_the_clean_face's_outermost_heavy_atom_ang": 3.2, "doubt": "With a hole in every cell the work function is under 2 eV, so the species probably draws too many electrons. In one such test, putting the holes twice as far apart cut those by 30%, and the line by 0.11 eV.", "binding_energy_eV": {"r²SCAN": 287.12, "RPBE": 287.04, "PBEsol": 287.07}, "shifts": [{"from": "free Ta(NtBu)(NEt2)3's C bonded to N and 3 C", "eV": {"r²SCAN": -0.98, "RPBE": -1.07, "PBEsol": -0.96}, "initial-state_part_in_r²SCAN_eV": 0.66, "final-state_part_in_r²SCAN_eV": -1.64}], "in_r²SCAN": {"bader_charge_without_and_with_the_hole_e": [0.45, -0.64], "species'_gain_of_bader_electrons_with_the_hole": 0.67, "correction_for_the_hole's_images_already_included_eV": -0.04}}, {"line": "C 1s", "atom": "C8", "which_is": "C in C12H29N3Ta, bonded to 3 H and C", "atoms_like_it_with_itself": 7, "bond_lengths_ang": {"H": [1.09, 1.09, 1.1], "C": [1.53]}, "height_over_the_clean_face's_outermost_heavy_atom_ang": 2.7, "doubt": "With a hole in every cell the work function is under 2 eV, so the species probably draws too many electrons. In one such test, putting the holes twice as far apart cut those by 30%, and the line by 0.11 eV.", "binding_energy_eV": {"r²SCAN": 285.8, "RPBE": 285.73, "PBEsol": 285.64}, "shifts": [{"from": "free Ta(NtBu)(NEt2)3's C bonded to 3 H and C (the mean of 3 such atoms, at 289.68 eV in r²SCAN)", "eV": {"r²SCAN": -1.18, "RPBE": -1.29, "PBEsol": -1.19}, "initial-state_part_in_r²SCAN_eV": 0.72, "final-state_part_in_r²SCAN_eV": -1.9}], "in_r²SCAN": {"bader_charge_without_and_with_the_hole_e": [0.0, -1.1], "species'_gain_of_bader_electrons_with_the_hole": 0.59, "range_of_the_like_atoms'_initial-state_shifts_from_this_one_eV": [-0.16, 0.2], "correction_for_the_hole's_images_already_included_eV": -0.02}}, {"line": "Ti 2p3/2", "atom": "Ti9", "which_is": "surface Ti bonded to 5 N, and to N of the species", "atoms_like_it_with_itself": 3, "bond_lengths_ang": {"N": [2.05, 2.1, 2.14, 2.17, 2.2], "species N": [2.3]}, "height_over_the_clean_face's_outermost_heavy_atom_ang": 0.0, "binding_energy_eV": {"r²SCAN": 454.9, "RPBE": 454.88, "PBEsol": 454.88}, "shifts": [{"from": "the substrate's own line", "eV": {"r²SCAN": 0.17, "RPBE": 0.13, "PBEsol": 0.13}, "initial-state_part_in_r²SCAN_eV": 0.26, "final-state_part_in_r²SCAN_eV": -0.09}], "in_r²SCAN": {"bader_charge_without_and_with_the_hole_e": [1.84, 1.46], "range_of_the_like_atoms'_initial-state_shifts_from_this_one_eV": [-0.14, 0.27], "correction_for_the_hole's_images_already_included_eV": 0.0}}, {"line": "N 1s", "atom": "N10", "which_is": "surface N bonded to 5 Ti, and to Ta of the species", "atoms_like_it_with_itself": 1, "bond_lengths_ang": {"Ti": [2.1, 2.19, 2.2, 2.22, 2.22], "species Ta": [2.01]}, "height_over_the_clean_face's_outermost_heavy_atom_ang": 0.1, "binding_energy_eV": {"r²SCAN": 397.77, "RPBE": 397.74, "PBEsol": 397.94}, "shifts": [{"from": "the substrate's own line", "eV": {"r²SCAN": 0.55, "RPBE": 0.52, "PBEsol": 0.51}, "initial-state_part_in_r²SCAN_eV": 0.48, "final-state_part_in_r²SCAN_eV": 0.07}], "in_r²SCAN": {"bader_charge_without_and_with_the_hole_e": [-1.86, -1.54], "correction_for_the_hole's_images_already_included_eV": 0.0}}, {"line": "Ti 2p3/2", "atom": "Ti11", "which_is": "surface Ti bonded to 5 N and H", "atoms_like_it_with_itself": 1, "bond_lengths_ang": {"N": [2.01, 2.1, 2.11, 2.13, 2.14], "H": [2.17]}, "height_over_the_clean_face's_outermost_heavy_atom_ang": -0.2, "binding_energy_eV": {"r²SCAN": 454.7, "RPBE": 454.71, "PBEsol": 454.71}, "shifts": [{"from": "the substrate's own line", "eV": {"r²SCAN": -0.03, "RPBE": -0.04, "PBEsol": -0.04}, "initial-state_part_in_r²SCAN_eV": 0.01, "final-state_part_in_r²SCAN_eV": -0.04}], "in_r²SCAN": {"bader_charge_without_and_with_the_hole_e": [1.79, 1.42], "correction_for_the_hole's_images_already_included_eV": 0.0}}], "agreement_of_the_functionals": {"shifts_whose_sign_they_agree_on": 14, "shifts_whose_sign_they_disagree_on": 0, "other_shifts_within_0.1_eV_of_zero_in_one_or_more": 1, "their_mean_span": "0.12 eV, or 11% of the shifts' mean size"}, "clean_face's_top_atoms'_binding_energies_in_r²SCAN_eV": ["N bonded to 5 Ti, 0.0 Å deep: 396.83", "Ti bonded to 5 N, 0.2 Å deep: 454.80", "N bonded to 6 Ti, 2.2 Å deep: 397.44", "Ti bonded to 6 N, 2.2 Å deep: 454.55"], "structure": {"about": "In Å, with z along the outward normal. The atoms with lines are numbered, and the rest of the species and the slab's nearest atoms follow.", "cell_ang": [[10.77, 0.0, 0.0], [0.0, 10.77, 0.0], [0.0, 0.0, 24.0]], "atoms": ["Ta1 0.00 0.00 0.00", "N2 2.90 -4.17 0.05", "C3 4.11 -4.01 0.83", "N4 -0.86 1.67 0.16", "N5 2.07 0.38 0.19", "N6 -0.60 -1.44 1.25", "C7 -1.79 2.31 1.10", "C8 -2.44 3.59 0.54", "Ti9 -0.57 2.00 -2.09", "N10 -0.07 -0.14 -2.01", "Ti11 -3.01 3.60 -2.28", "C -2.94 1.35 1.45", "C -1.03 2.73 2.36", "H -3.46 1.07 0.53", "H -3.65 1.84 2.12", "H -2.57 0.44 1.92", "H -2.94 4.14 1.35", "H -3.27 3.32 -0.14", "H -1.71 4.24 0.07", "H -0.19 3.36 2.09", "H -0.66 1.86 2.90", "H -1.68 3.29 3.04", "C 4.92 -5.29 1.06", "C 1.98 -5.13 0.64", "C 1.69 -4.92 2.12", "H 5.34 -5.70 0.12", "H 4.33 -6.09 1.51", "H 5.77 -5.09 1.71", "H 4.74 -3.28 0.34", "H 3.87 -3.59 1.83", "H 2.34 -6.17 0.49", "H 1.02 -5.05 0.10", "H 2.54 -5.14 2.76", "H 0.86 -5.55 2.44", "H 1.40 -3.88 2.29", "C 2.53 1.89 2.20", "C 2.49 1.71 0.68", "C 2.79 -0.71 0.90", "C 4.31 -0.61 0.91", "H 3.32 1.30 2.68", "H 1.58 1.61 2.65", "H 2.71 2.94 2.43", "H 3.49 1.95 0.28", "H 1.80 2.44 0.26", "H 2.47 -0.71 1.95", "H 2.49 -1.67 0.47", "H 4.67 0.39 1.16", "H 4.71 -1.30 1.65", "H 4.79 -0.86 -0.04", "C 0.33 -1.78 3.60", "C -0.48 -0.93 2.62", "C -1.28 -2.72 1.14", "C -2.80 -2.62 1.23", "H 0.41 -1.26 4.55", "H 1.34 -1.96 3.22", "H -0.14 -2.74 3.79", "H 0.00 0.06 2.57", "H -1.47 -0.74 3.07", "H -1.02 -3.15 0.17", "H -0.91 -3.42 1.90", "H -3.26 -3.60 1.06", "H -3.14 -2.26 2.21", "H -3.18 -1.92 0.47", "Ti 2.84 -3.90 -1.93", "N -2.99 3.58 -4.29", "N -0.92 4.02 -2.14", "Ti -0.07 -0.13 -4.10", "N -2.61 1.51 -2.18", "N -3.41 5.66 -2.12", "N -5.07 3.17 -2.12", "N -0.51 1.92 -4.23", "N 1.57 2.35 -2.14", "Ti 2.07 0.29 -2.12", "Ti -2.24 -0.59 -2.23", "Ti 0.34 -2.31 -2.25", "Ti 4.48 -1.40 -2.28", "N 0.74 -4.30 -2.14", "Ti 5.29 -5.54 -2.28", "N -1.75 -2.65 -2.14", "N 4.89 -3.47 -2.14", "N 2.41 -1.81 -2.13", "Ti -7.11 2.76 -2.29", "N 4.09 0.69 -2.15", "N -4.23 -0.98 -2.11", "Ti 1.17 4.42 -2.28", "N -7.54 4.80 -2.19", "Ti -5.05 3.17 -4.28"]}, "run_times": ["the ground state of a slab in VASP, in PBEsol and then RPBE and then r²SCAN (164 atoms): 3,394 s on 16 vCPUs (AMD EPYC).", "a core hole of a slab in VASP, in PBEsol and then RPBE and then r²SCAN, 11 runs (164 atoms): 3,809 to 8,772 s each on 16 vCPUs (AMD EPYC, Intel Xeon)."]}